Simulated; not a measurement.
{"formula": "MgCoGe", "space_group": "P4/nmm", "property": "altermagnetism and spin splitting", "method": {"name": "r²SCAN", "program": "dft", "known_error": "Its classing of a given order agreed with a second analysis for all 137 antiferromagnets in our tests, so it is as sure as the calculated order and structure."}, "notes": ["In the calculated order, spins are opposed in all of the Co–Co pairs at 2.73 Å and in none at 3.86 Å. The real crystal's pattern can be another."], "caution": "The crystal's structure or ground state is in some doubt; see the notes after the results.", "structure": {"origin_choice": 2, "cell": {"a": 3.857, "c": 6.113}, "sites": [["Mg", "2c", 0.25, 0.25, 0.3185], ["Co", "2a", 0.75, 0.25, 0], ["Ge", "2c", 0.25, 0.25, 0.7758]], "relaxed_in": "r²SCAN", "starting_structure": "a calculated one from the Materials Project"}, "values": {"is_altermagnet": false, "largest_spin_moment_within_a_sphere_μB": 0.36}, "ground_state": {"method": "r²SCAN", "program": "dft", "energy_above_hull_meV_per_atom": 0, "magnetic_order": "antiferromagnetic", "kind_of_order_is_decided_in_this_method": false}, "notes_on_the_results": {"notes": ["It isn't an altermagnet, since an inversion takes one spin's atoms to the other's, which makes the two spins' bands the same at every k-point. None of the orders that were searched is one.", "The remaining notes are on the crystal's structure and ground state.", "An estimate puts this formula's other structure higher. It rests on a stored DFT result in the DFT code's r²SCAN+rVV10, shifted by a fit to the scale of the DFT code's r²SCAN. Only the shift depends on a structure that a learned potential relaxed.", "The magnetic order is undecided, since the lowest states are too close to rank with confidence. DFT often gives a metal weak moments that the real one lacks, so this one's may not be real."]}}